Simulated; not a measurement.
{"formula": "Rb3Ti3O(PO4)3(P2O7)", "space_group": "Pca2_1", "property": "relaxed structure and ground state", "method": {"name": "PBE0", "program": "dft", "in_general": "The crystal is relaxed with density functional theory in a plane-wave PAW code, using PBE0, a hybrid functional with a quarter of exact exchange, with spin. DFT starts from a learned potential's guess (PET-MAD or PET-OMat) where that lies near the starting structure, and from the starting structure too where the guess goes far. A few collinear magnetic orders are tried wherever a moment survives, and the relaxation keeps the starting symmetry unless such an order lowers it. All this is at 0 K, for perfectly ordered crystals, without zero-point energy, spin–orbit coupling, a Hubbard U or long-range dispersion forces. Here r²SCAN relaxes each crystal first and searches its magnetic orders. PBE0 then relaxes it again on a coarser k-mesh, and its energy is corrected to the usual mesh by the change that r²SCAN shows between the two. In HSE06, where we tested it, that leaves an error of about 2 meV per atom in an insulator, and up to 20 in a metal. Where both functionals give a crystal no moments and a gap of over 0.15 eV, and r²SCAN shows that the coarser mesh displaces its structure, that is corrected in the same way."}, "values": {"volume_Å3_per_atom": 13.92, "density_g_per_cm3": 3.37, "band_gap_eV": 5.17, "least_direct_gap_eV": 5.22, "magnetic_order": "none"}, "structure": {"cell": {"a": 18.418, "b": 6.307, "c": 14.863}, "sites": [["Rb", "4a", 0.1496, 0.1338, 0], ["Rb", "4a", 0.1527, 0.1329, 0.5539], ["Rb", "4a", 0.1752, 0.1563, 0.2781], ["Ti", "4a", 0.0451, 0.7446, 0.1548], ["Ti", "4a", 0.0502, 0.7447, 0.3909], ["Ti", "4a", 0.1467, 0.7515, 0.7801], ["P", "4a", 0.0003, 0.2461, 0.4222], ["P", "4a", 0.0089, 0.7543, 0.6244], ["P", "4a", 0.1015, 0.2534, 0.7774], ["P", "4a", 0.2231, 0.6435, 0.1271], ["P", "4a", 0.2261, 0.6453, 0.4355], ["O", "4a", 0.0185, 0.7583, 0.0214], ["O", "4a", 0.0278, 0.7584, 0.525], ["O", "4a", 0.0366, 0.4421, 0.1473], ["O", "4a", 0.0403, 0.0567, 0.1485], ["O", "4a", 0.0458, 0.4423, 0.3991], ["O", "4a", 0.0489, 0.0565, 0.3978], ["O", "4a", 0.0539, 0.2504, 0.8616], ["O", "4a", 0.0579, 0.2498, 0.6902], ["O", "4a", 0.0691, 0.7597, 0.8649], ["O", "4a", 0.0694, 0.7486, 0.2716], ["O", "4a", 0.0796, 0.761, 0.6799], ["O", "4a", 0.1483, 0.7493, 0.1214], ["O", "4a", 0.1492, 0.4524, 0.779], ["O", "4a", 0.1534, 0.0634, 0.7795], ["O", "4a", 0.154, 0.7543, 0.4143], ["O", "4a", 0.2142, 0.7586, 0.8824], ["O", "4a", 0.2225, 0.4084, 0.1298], ["O", "4a", 0.2266, 0.4105, 0.431], ["O", "4a", 0.2379, 0.7284, 0.537], ["O", "4a", 0.2322, 0.7555, 0.6999]], "relaxed_in": "PBE0", "starting_structure": "a measured one from the Crystallography Open Database", "before_relaxation": {"space_group": "Pca2_1", "cell": {"a": 18.281, "b": 6.293, "c": 14.773}, "sites": [["Rb", "4a", 0.1493, 0.1345, 0], ["Rb", "4a", 0.1544, 0.1315, 0.5541], ["Rb", "4a", 0.1751, 0.1556, 0.2783], ["Ti", "4a", 0.0444, 0.7429, 0.1531], ["Ti", "4a", 0.051, 0.7427, 0.3904], ["Ti", "4a", 0.1474, 0.7527, 0.7808], ["P", "4a", 0.0018, 0.246, 0.4208], ["P", "4a", 0.0098, 0.7555, 0.6241], ["P", "4a", 0.1029, 0.2556, 0.7772], ["P", "4a", 0.2228, 0.645, 0.1281], ["P", "4a", 0.2265, 0.6449, 0.4366], ["O", "4a", 0.0163, 0.7577, 0.0199], ["O", "4a", 0.0284, 0.7577, 0.5237], ["O", "4a", 0.0357, 0.4382, 0.1477], ["O", "4a", 0.0393, 0.0532, 0.1478], ["O", "4a", 0.0494, 0.4421, 0.396], ["O", "4a", 0.0506, 0.0568, 0.396], ["O", "4a", 0.054, 0.2557, 0.8624], ["O", "4a", 0.0594, 0.2524, 0.6902], ["O", "4a", 0.0672, 0.7606, 0.862], ["O", "4a", 0.071, 0.748, 0.269], ["O", "4a", 0.0819, 0.7624, 0.6776], ["O", "4a", 0.1481, 0.7482, 0.1167], ["O", "4a", 0.1518, 0.4552, 0.78], ["O", "4a", 0.1548, 0.0643, 0.7798], ["O", "4a", 0.1546, 0.7575, 0.4126], ["O", "4a", 0.2128, 0.7625, 0.887], ["O", "4a", 0.2221, 0.4075, 0.1323], ["O", "4a", 0.2277, 0.4116, 0.4312], ["O", "4a", 0.2347, 0.7253, 0.5399], ["O", "4a", 0.2357, 0.7586, 0.7039]]}}, "measured": ["The calculation began from the structure of COD 2010096 (Duhlev, Acta Crystallographica Section C, 1994, doi:10.1107/S010827019400079X)."], "notes_on_the_results": {"notes": ["Relaxed Rb₃Ti₃O(PO₄)₃(P₂O₇): space group Pca2_1, 124 atoms in the primitive cell, 13.92 Å³ per atom, 3.37 g/cm³", "Neighbours: Rb1 has 11 O at 2.81 to 3.43 Å [1 more O at 3.59 Å]. Rb2 has 10 O at 2.77 to 3.38 Å [2 more O at 3.54 to 3.60 Å]. Rb3 has 12 O at 2.85 to 3.68 Å [1 more O at 3.73 Å]. Ti1, Ti2 and Ti3 have 6 O at 1.79 to 2.05 Å [TiO₆ octahedron, uneven bonds, angles 84 to 95°]. P1, P2, P3, P4 and P5 have 4 O at 1.48 to 1.61 Å. O1, O2, O4, O6 and O15 have 1 P at 1.51 to 1.54 Å, 1 Ti at 1.94 to 2.05 Å (P–O–Ti 143 to 176°) and 2 Rb at 3.00 to 3.40 Å. O3, O9 and O13 have 1 P at 1.53 to 1.54 Å and 1 Ti at 1.89 to 1.92 Å (P–O–Ti 144 to 172°). O5, O11, O16 and O20 have 1 P at 1.53 to 1.54 Å, 1 Ti at 1.91 to 1.98 Å (P–O–Ti 147 to 162°) and 1 Rb at 3.17 to 3.49 Å. O7, O8 and O12 have 1 P at 1.52 to 1.53 Å, 1 Ti at 1.96 to 1.97 Å (P–O–Ti 137 to 148°) and 1 Rb at 2.77 to 3.02 Å. O10 has 2 Ti at 1.79 and 1.81 Å (154° apart) and 1 Rb at 3.23 Å. O14 has 1 P at 1.53 Å, 1 Ti at 1.97 Å (P–O–Ti 138°) and 3 Rb (1 at 3.21, 1 at 3.31 and 1 at 3.38 Å). O17 and O18 have 1 P at 1.48 Å and 3 Rb at 2.85 to 3.09 Å. O19 has 2 P at 1.61 Å (137° apart) and 2 Rb at 3.01 and 3.34 Å. The shortest Rb–P distance is 3.50 Å, Ti–Ti 3.51 Å, Rb–Rb 3.73 Å and Rb–Ti 3.85 Å.", "Formation energy: −2.672 eV per atom, from bcc Rb (space group Im-3m), ω-Ti (space group P6/mmm; PBE0 puts this form 12 meV per atom lower than hcp Ti), black P (space group Cmce; measured enthalpies usually start from red P or else from white P, which lies higher) and O₂ molecules.", "Magnetism: no moments.", "r²SCAN had relaxed the crystal to 13.88 Å³ per atom.", "Band gap (PBE0): 5.17 eV, indirect, from Γ to the zone-boundary point k = (0, 0.5, 0). The least direct gap is 5.22 eV, at Γ. On this structure r²SCAN's gap is 3.12 eV, from Γ to a point near k = (0, 0.33, 0), and its least direct gap is 3.15 eV. Here k is in the reciprocal axes of the conventional cell."]}, "run_times": {"this_calculation": ["The learned potential PET-MAD, first guess at the structure, which DFT may not use (124 atoms): 45 s on 4 vCPUs (AMD EPYC).", "r²SCAN single point, 4 runs (124 atoms): from 24 s (3 k-points) to 2.9 min (30 k-points) on 16 vCPUs, summing to 6.7 min.", "r²SCAN relaxation (124 atoms, 6 k-points, 8 steps): 91 s on 16 vCPUs (Intel Xeon).", "PBE0 relaxation (124 atoms, 3 k-points, 7 steps): 2.7 min on 32 vCPUs (AMD EPYC).", "r²SCAN single point with band energies, 3 runs (124 atoms, 6 k-points): from 66 s (bands at 10 k-points) to 1.7 min (bands at 24 k-points) on 16 vCPUs (AMD EPYC), summing to 4.1 min.", "PBE0 single point with band energies (124 atoms, 4 k-points, bands at 1 k-point): 3.4 min on 32 vCPUs (AMD EPYC).", "Together these used 6.6 vCPU-hours."]}}